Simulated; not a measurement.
{"formula": "In8As7P", "space_group": "F-43m", "property": "point defect", "of": {"defect": "As vacancy", "site": ["As", "4a", 0, 0, 0]}, "method": {"name": "DD-RSH-CAM supercell at one k-point, with the atoms held where r²SCAN+rVV10 left them after a search in PBEsol, and corrected for its size", "program": "VASP 6.6.1, with our DFT code for the band gap and the permittivities, and pydefect 0.10.1 for the correction", "known_error": "Seven anion vacancies' levels were 0.2 eV from measured ones on average."}, "notes": ["Those differ slightly, which adds to the error of any difference between the runs, and can by itself fail a check.", "A shallow level's depth isn't the hybrid's own, since the model takes its mass and permittivity from the study in r²SCAN."], "caution": "Some of these results are doubtful; see the notes after them.", "structure": {"cell": {"a": 12.114}, "sites": [["In", "16e", 0.1251, 0.1251, 0.1251], ["In", "16e", 0.6228, 0.6228, 0.6228], ["As", "4a", 0, 0, 0], ["As", "24g", 0.5004, 0.25, 0.25], ["P", "4b", 0.5, 0.5, 0.5]], "relaxed_in": "r²SCAN+rVV10", "starting_structure": "an ordered model of a disordered alloy, made by putting other elements into a structure from the Materials Project or the Crystallography Open Database and relaxing it with the learned potential PET-OMat"}, "values": {"host_band_gap_eV": 0.58, "stable_charges": [3, 1, 0], "further_charges_may_be_stable": true, "transition_levels": [{"charges": "+3/+1", "above_valence_band_eV": 0.06, "below_conduction_band_eV": 0.52}, {"charges": "+1/0", "above_valence_band_eV": 0.58, "below_conduction_band_eV": 0.0, "kind": "shallow donor"}]}, "ground_state": {"method": "r²SCAN+rVV10", "program": "our DFT code", "energy_above_hull_meV_per_atom": 2, "magnetic_order": "none"}, "notes_on_the_results": {"notes": ["Charges from +3 to +1 were calculated, in a supercell of 64 atoms whose images lie 12.1 Å apart. There, at one mean-value k-point, away from Γ, VASP relaxed eight defect structures with PBEsol, and then, with r²SCAN+rVV10, the best at each charge that the defect held. A relaxation stops, often at its first step in the second functional, once it is predicted to gain under 4 meV more in the first or 8 meV in the second, and that gain is counted. One that runs out of steps may have up to 50 meV left. The size correction (after Kumagai and Oba) uses a static permittivity of 14.5, from our DFT code's perturbation theory with r²SCAN. That functional gives this crystal a direct gap of only 0.26 eV, so the permittivity is a rough one, from a coarse k-mesh that avoids the points of high symmetry. Of two sites it is on the one that is lowest at a charge of +3, by 0.25 eV in PBEsol. Its other charges were started only there, and on another site its levels may differ.", "VASP then ran DD-RSH-CAM on three of the defect's structures and on the perfect cell, with the atoms held. Those are the states that were stable in r²SCAN or might become so, and the hybrid hasn't tested any other charge. The valence-band top is the perfect cell's highest level, moved by r²SCAN's step from its k-point to the true top, and the gap of 0.6 eV is DD-RSH-CAM's by our DFT code. DD-RSH-CAM's share of exact exchange falls from 100% at short range to 8% at long range, which is the inverse of the crystal's electronic permittivity, and is half way between at 0.4 Å.", "As the Fermi level rises through the gap, the defect's charge goes from +3 to +1, then 0. (+3/+1) lies 0.06 eV above the valence-band top and 0.52 eV below the conduction-band bottom. It takes more than one electron at once (negative U), and there the charge +2 lies 0.21 eV higher. (+1/0) is shallow: no supercell had that charge, and a hydrogen-like model with a calculated band mass of 0.051 free-electron masses binds it by under 0.01 eV. No negative state was found to be stable in the gap.", "Counting from the valence-band top, the study from r²SCAN+rVV10's energies, in HSE06's gap of 0.5 eV, has (+1/0) shallow, under 0.01 eV from the conduction-band bottom by a hydrogen-like model.", "At a charge of +3, its 4 nearest In (at first 2.63 Å away) move about 0.55 Å outwards. At a charge of +1, its 4 nearest In (at first 2.63 Å away) move by up to 0.5 Å outwards and 0.5 Å inwards.", "No run was made at a charge of 0, so a deeper state there isn't ruled out. No run was made at a negative charge, since the search stops where PBEsol shows no level of the defect's own for more electrons, so such a state isn't ruled out. That near the valence-band top, and at so high a charge, (+3/+1) may not lie in the gap at all, given the error of the correction for the cell's size.", "With so narrow a gap in r²SCAN the bands are far from parabolic, so the band mass is rough, and so is a shallow level's depth.", "The remaining notes are on the crystal's structure and ground state.", "In r²SCAN+rVV10, a gap as narrow as this crystal's is often half the real one, or less."]}, "run_times": {"this_property": ["Our DFT code, r²SCAN DFPT permittivity and Born charges with their ground state (16 atoms, 5×5×5 k-mesh, 5×5×5 k-mesh for the density and further k-points of its own for the field's response): 91 s on 16 vCPUs (AMD EPYC).", "Our DFT code, RPA@r²SCAN dielectric matrix at one q-point with its ground state (16 atoms, 1 k-point, 1,854 empty bands, 150 eV screening cutoff): 42 s on 16 vCPUs (AMD EPYC).", "Our DFT code, DD-RSH-CAM single point (16 atoms, 4×4×4 k-mesh): 2.1 min on 16 vCPUs (AMD EPYC).", "Our DFT code, DD-RSH-CAM's screened stand-in single point with band energies (16 atoms, 4×4×4 k-mesh, bands at 2 k-points): 2.5 min on 16 vCPUs (AMD EPYC).", "Our DFT code, r²SCAN single point, 2 runs (16 atoms): 9 s (3×3×3 k-mesh) and 18 s (5×5×5 k-mesh) on 4 vCPUs (AMD EPYC).", "Our DFT code, r²SCAN single point with band energies (16 atoms, 4×4×4 k-mesh, bands at 32 k-points): 14 s on 16 vCPUs (AMD EPYC).", "Our DFT code, r²SCAN single point with band energies, 3 runs (16 atoms, 4×4×4 k-mesh): from 13 s (bands at 2 k-points) to 17 s (bands at 4 k-points) on 4 vCPUs (AMD EPYC), summing to 45 s.", "Our DFT code, HSE06 single point (16 atoms, 4×4×4 k-mesh): 1.7 min on 16 vCPUs (AMD EPYC).", "Our DFT code, HSE06 single point with band energies (16 atoms, 4×4×4 k-mesh, bands at 2 k-points): 2.8 min on 16 vCPUs (AMD EPYC).", "Our DFT code, r²SCAN DFPT permittivity and Born charges with their ground state (16 atoms, 3×3×3 k-mesh): 91 s on 16 vCPUs (AMD EPYC).", "Our DFT code, r²SCAN DFPT Γ-point phonons with their ground state (16 atoms, 3×3×3 k-mesh): 12 min on 16 vCPUs (AMD EPYC).", "pydefect, finite-size charge corrections, 14 runs: 2 to 5 s each on 4 vCPUs, summing to 44 s.", "Its runs, timed or not, include those on the perfect crystal, and the semilocal search for the defect's structures."]}}